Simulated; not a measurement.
{"formula": "C10H6N2O4", "space_group": "C2/c", "property": "band gap", "method": {"name": "HSE06, without phonons or spin–orbit coupling, but for the values that name the coupling", "program": "dft", "known_error": ""}, "notes": ["Coordinates of k are in the reciprocal axes of the conventional cell."], "structure": {"cell": {"a": 10.319, "b": 11.502, "c": 7.736, "beta": 108.82}, "sites": [["C", "4e", 0, 0.0908, 0.25], ["C", "4e", 0, 0.8527, 0.25], ["C", "8f", 0.0668, 0.4057, 0.2616], ["C", "8f", 0.1071, 0.0309, 0.3758], ["C", "8f", 0.1068, 0.0893, 0.8773], ["C", "8f", 0.1159, 0.2835, 0.2738], ["H", "8f", 0.1332, 0.4797, 0.271], ["H", "8f", 0.1879, 0.1379, 0.9743], ["H", "8f", 0.1876, 0.0793, 0.4734], ["O", "8f", 0.068, 0.3239, 0.8896], ["O", "8f", 0.2309, 0.2484, 0.2994], ["N", "4e", 0, 0.2129, 0.25], ["N", "4e", 0, 0.7267, 0.25]], "relaxed_in": "r²SCAN+rVV10", "starting_structure": "a measured one from the Crystallography Open Database"}, "values": {"band_gap_eV": 3.42, "gap_type": "indirect, but nearly direct", "valence_top_at": "Γ", "conduction_bottom_at": "zone-boundary point k = (0.5, 0.5, −0.5)", "least_direct_gap_eV": 3.43, "least_direct_gap_at": "zone-boundary point k = (0.5, 0.5, −0.5)", "band_gap_with_spin_orbit_eV": 3.42}, "ground_state": {"method": "r²SCAN+rVV10", "program": "dft", "energy_above_hull_meV_per_atom": 398, "band_gap_eV": 2.5, "magnetic_order": "none"}, "notes_on_the_results": {"notes": ["Spin–orbit coupling doesn't change the gap in r²SCAN on this structure, and so is taken not to change HSE06's.", "The remaining notes are on the crystal's structure and ground state.", "Its volume ends 7% smaller than in the measured structure from which it began. The calculation leaves out thermal and zero-point expansion."]}, "run_times": {"this_property": ["HSE06 single point with band energies (44 atoms, 3×3×3 k-mesh, bands at 7 k-points): 56 s on 16 vCPUs (Intel Xeon).", "r²SCAN single point, 2 runs (44 atoms): 4 s (3×3×3 k-mesh) and 7 s (96 k-points) on 16 vCPUs (AMD EPYC).", "r²SCAN single point with band energies, 2 runs (44 atoms, 3×3×3 k-mesh): 9 s (bands at 51 k-points) and 13 s (bands at 67 k-points) on 16 vCPUs (Intel Xeon).", "r²SCAN+SOC single point with band energies (44 atoms, 3×3×3 k-mesh, with a search for the band edges over many further k-points): 48 s on 16 vCPUs (Intel Xeon).", "Together these used 37 vCPU-minutes.", "Of these, the runs added for a study of the band edges with spin–orbit coupling (methods run: r²SCAN, r²SCAN+SOC) used 22 vCPU-minutes.", "A calculation may also rest on runs that weren't added for it."]}}